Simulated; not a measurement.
{"formula": "Cs3SiF7", "space_group": "P4/mbm", "property": "elastic stiffness", "method": {"name": "r²SCAN, from the stresses under strains of about 1% with the atoms relaxed, at 0 K", "program": "dft", "known_error": "In our tests of r²SCAN on semiconductors and insulators without moments, the bulk modulus was typically 6% from the measured one (167 crystals), and the shear modulus 4%, mostly too high (57)."}, "notes": ["The constants are the independent ones, in Voigt's notation, with x along a and y in the plane of a and b.", "The first three moduli are a polycrystal's, as Hill's means of Reuss's and Voigt's bounds, and they give the sound speeds and the Debye temperature. The hydrostatic bulk modulus is a single crystal's, in the limit of zero pressure. The minimum conductivity is Cahill's estimate of what vibrations alone would carry in the same solid fully disordered, at high temperature, and isn't the crystal's.", "An elastically stable crystal can still have unstable vibrations.", "The remaining notes are on the crystal's structure and ground state.", "The gap of a halide in r²SCAN is typically 25 to 35% too narrow, by our tests."], "structure": {"cell": {"a": 8.256, "c": 6.175}, "sites": [["Cs", "2a", 0, 0, 0], ["Cs", "4h", 0.1935, 0.6935, 0.5], ["Si", "2d", 0, 0.5, 0], ["F", "2b", 0, 0, 0.5], ["F", "4g", 0.1452, 0.6452, 0], ["F", "8k", 0.3973, 0.8973, 0.1953]], "relaxed_in": "r²SCAN", "starting_structure": "a measured one from the Crystallography Open Database"}, "values": {"bulk_modulus_GPa": 27.5, "shear_modulus_GPa": 11.7, "young_modulus_GPa": 30.7, "poisson_ratio": 0.31, "elastically_stable": true, "elastic_constants_GPa": {"C11": 32.8, "C12": 23.8, "C13": 21.2, "C33": 53.9, "C44": 16.1, "C66": 15.5}, "density_g_per_cm3": 4.42, "hydrostatic_bulk_modulus_GPa": 27.0, "bulk_modulus_bounds_GPa": [27.0, 28.0], "shear_modulus_bounds_GPa": [10.3, 13.1], "universal_anisotropy_index": 1.4, "bulk_over_shear_modulus": 2.36, "young_moduli_along_x_y_z_GPa": [14.7, 14.7, 38.0], "linear_compressibilities_along_x_y_z_per_TPa": [15.2, 15.2, 6.6], "longitudinal_sound_speed_km_per_s": 3.12, "transverse_sound_speed_km_per_s": 1.63, "mean_sound_speed_km_per_s": 1.82, "debye_temperature_K": 203, "minimum_lattice_thermal_conductivity_W_per_m_K": 0.5}, "ground_state": {"method": "r²SCAN", "program": "dft", "energy_above_hull_meV_per_atom": 0, "magnetic_order": "none"}, "run_times": {"this_property": ["r²SCAN relaxation in a fixed cell for the elastic constants, 5 runs (22 atoms, 54 k-points): from 7 s (1 step) to 16 s (4 steps) on 16 vCPUs (AMD EPYC), summing to 70 s."]}}